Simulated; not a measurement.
{"formula": "BaNi5Si3", "space_group": "Cmcm", "property": "electric field gradients and quadrupole couplings", "method": {"name": "r²SCAN", "program": "our DFT code", "known_error": "In our tests on 74 crystals, 83 quadrupole couplings of various elements lay typically 10% from the measured ones, and within 25% four times in five, though small ones can be far off."}, "notes": ["The gradients are for atoms at rest. Vzz is the tensor's principal value of largest size. A coupling is the size of eQVzz/h, for the isotope's tabulated quadrupole moment Q (Stone, IAEA, INDC(NDS)-0833, 2021). A site's number counts its element's sites in the structure's order."], "caution": "Some of these results are doubtful; see the notes after them.", "values": {"sites": {"Ba": {"Vzz_1e21_V_per_m2": 10.8, "asymmetry": 0.18, "Vzz_axis": "along a", "isotope": "137Ba", "quadrupole_coupling_size_MHz": 61.6, "highest_NQR_line_MHz": 31.0}, "Ni1": {"Vzz_1e21_V_per_m2": -3.3, "asymmetry": 0.13, "isotope": "61Ni", "quadrupole_coupling_size_MHz": 12.9, "highest_NQR_line_MHz": 6.47}, "Ni2": {"Vzz_1e21_V_per_m2": -2.02, "asymmetry": 0.43, "isotope": "61Ni", "quadrupole_coupling_size_MHz": 7.93, "highest_NQR_line_MHz": 4.08}, "Ni3": {"Vzz_1e21_V_per_m2": -3.21, "asymmetry": 0.02, "isotope": "61Ni", "quadrupole_coupling_size_MHz": 12.6, "highest_NQR_line_MHz": 6.29}, "Si1": {"Vzz_1e21_V_per_m2": -3.03, "asymmetry": 0.46}, "Si2": {"Vzz_1e21_V_per_m2": -1.07, "asymmetry": 0.61}}}, "structure": {"cell": {"a": 3.691, "b": 11.953, "c": 11.902}, "sites": [["Ba", "4c", 0, 0.168, 0.25], ["Ni", "4a", 0, 0, 0], ["Ni", "8f", 0, 0.1944, 0.5613], ["Ni", "8f", 0, 0.4491, 0.1446], ["Si", "4c", 0, 0.8972, 0.25], ["Si", "8f", 0, 0.3828, 0.5311]], "relaxed_in": "r²SCAN", "starting_structure": "a guess, made by putting other elements into a known structure and scaling its cell"}, "ground_state": {"method": "r²SCAN", "program": "our DFT code", "energy_above_hull_meV_per_atom": 2, "magnetic_order": "none"}, "notes_on_the_results": {"notes": ["The gradient at Ni1, Ni2 and Ni3 is less sure than the known error says. In our repeats of gradients over 0.3 × 10²¹ V/m² that passed our other checks, our DFT code's and VASP's sizes differed by over a quarter at 17 of 48 sites of Ni and 12 of 44 of Ir, against 4% of all others.", "At Ni1, Ni2, Ni3, Si1 and Si2, a coarser mesh of k-points may change the gradient by up to a quarter, or by 0.04 × 10²¹ V/m² where it is small."]}, "run_times": {"this_property": ["Our DFT code, r²SCAN single point with electric field gradients, 2 runs (18 atoms): 20 s (324 k-points) and 39 s (768 k-points) on 16 vCPUs (AMD EPYC)."]}}